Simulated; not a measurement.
{"formula": "ScCrS3", "space_group": "R-3", "property": "electronic permittivity and Born charges", "method": {"name": "HSE06 perturbation theory, with the ions held, on the structure from r²SCAN, in its magnetic order", "program": "dft", "known_error": "In our tests of HSE06 on 15 magnetic insulators, beside four in which it gave no value or didn't finish, the electronic permittivity was typically 6% from the measured one, and no crystal's mean error was much over 10%, except in two compounds of Eu, whose values were 20 and 51% too high."}, "notes": ["The indices and the reflectance, at normal incidence, hold well below the gap and above the vibrations, and the polarisability is by Clausius and Mossotti's relation. A single permittivity is a mean over directions, and the single index and the reflectance follow from the mean electronic permittivity. The principal indices are listed lowest first, and the birefringence is their spread.", "Tensors have x along a and y in the plane of a and b, and a Born tensor is that of the atom at its site's listed position, with a row for each direction of the field.", "The structure's stability wasn't tested in HSE06.", "The remaining notes are on the crystal's structure and ground state.", "r²SCAN can choose the wrong magnetic order, or give one to a crystal that really has none."], "caution": "Some of these results are doubtful; see the notes after them.", "structure": {"cell": {"a": 6.248, "c": 16.925}, "sites": [["Sc", "6c", 0, 0, 0.1516], ["Cr", "6c", 0, 0, 0.3406], ["S", "18f", 0.0159, 0.3644, 0.921]], "relaxed_in": "r²SCAN", "starting_structure": "a calculated one from the Alexandria database"}, "values": {"electronic_permittivity": 8.17, "refractive_index": 2.86, "principal_refractive_indices": [2.849, 2.849, 2.876], "birefringence": 0.027, "reflectance_below_the_gap": 0.232, "electronic_polarisability_Å3_per_formula_unit": 16.1, "electronic_permittivity_tensor": [[8.11, 0, 0], [0, 8.11, 0], [0, 0, 8.27]], "born_charges_e": [{"site": "Sc", "mean": 4.25, "tensor": [[4.07, 0.47, 0], [-0.47, 4.07, 0], [0, 0, 4.61]]}, {"site": "Cr", "mean": 2.73, "tensor": [[2.91, -0.16, 0], [0.16, 2.91, 0], [0, 0, 2.37]]}, {"site": "S", "mean": -2.33, "tensor": [[-2.15, -0.31, 0.86], [-0.1, -2.5, -0.44], [0.98, -0.67, -2.33]]}]}, "ground_state": {"method": "r²SCAN", "program": "dft", "energy_above_hull_meV_per_atom": 61, "magnetic_order": "ferromagnetic", "kind_of_order_is_decided_in_this_method": false}, "notes_on_the_results": {"notes": ["Where the gap without exact exchange is narrow or closed, as it is here, HSE06's electronic permittivity can be far off.", "The remaining notes are on the crystal's structure and ground state.", "The magnetic order is undecided, since the lowest states are too close to rank with confidence.", "The gap depends on the order: in r²SCAN and on the same k-points, another state, with opposed spins and no net moment, has a gap that is 0.22 eV wider.", "Without a U, the gap in r²SCAN of a compound with moments on an open d shell can be several times too narrow."]}, "run_times": {"this_property": ["HSE06 single point (10 atoms, 50 k-points, spin-polarised): 18 s on 16 vCPUs (AMD EPYC).", "HSE06 DFPT permittivity and Born charges with their ground state (10 atoms, 50 k-points, further k-points of its own for the field's response, spin-polarised): 4.5 min on 32 vCPUs (Intel Xeon).", "Together these used 2.5 vCPU-hours."]}}